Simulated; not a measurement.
{"formula": "Cs2LiEuI6", "space_group": "Fm-3m", "property": "relaxed structure and formation energy", "method": {"name": "r²SCAN+rVV10", "program": "dft"}, "notes": ["A learned potential took the relaxation's first steps, and DFT finished it. No distortion of lower symmetry was looked for, except any that an order of spins or orbitals brings, so the crystal may be unstable against one.", "The values with spin–orbit coupling rest on a further run, with no atom moved and the spins started along c. All the others leave it out.", "The hull is built from a list of measured and predicted phases of these elements, in the same method. Most of those were relaxed by a learned potential and then loosely by DFT, which in a few left the potential's cell as it was.", "Our list of phases has no other structure of this formula, so none was compared.", "r²SCAN can make the volume of a compound of divalent Eu 5% too small."], "caution": "Some of these results are doubtful; see the notes after them.", "values": {"formation_energy_eV_per_atom": -1.566, "energy_above_hull_meV_per_atom": 13, "cohesive_energy_eV_per_atom": 3.0, "band_gap_eV": 0.0, "states_at_fermi_level_per_eV_per_atom": 0.66, "unenhanced_sommerfeld_coefficient_mJ_per_K2_per_mol_of_atoms": 1.55, "density_g_per_cm3": 4.61, "volume_Å3_per_atom": 42.74, "magnetic_order": "ferromagnetic", "kind_of_order_is_decided_in_this_method": true, "net_moment_μB_per_formula_unit": 6.02, "formation_energy_with_spin_orbit_eV_per_atom": -1.562, "band_gap_with_spin_orbit_eV": 0.0, "states_at_fermi_level_with_spin_orbit_per_eV_per_atom": 0.65, "dimensions_of_bonding": 3, "is_polar": false, "nearest_neighbours_Å": {"Li–I": 2.91, "Eu–I": 3.07, "Cs–I": 4.23}, "neighbours": {"Cs": "12 I at 4.23 Å [CsI₁₂ cuboctahedron]", "Li": "6 I at 2.91 Å [LiI₆ octahedron]", "Eu": "6 I at 3.07 Å [EuI₆ octahedron]", "I": "1 Li at 2.91 Å, 1 Eu at 3.07 Å and 4 Cs at 4.23 Å"}, "lowest_mixture_of_other_formulas": [{"formula": "Cs3EuI6", "space_group": "P4_2/m", "share_of_atoms": 0.636, "formation_energy_eV_per_atom": -1.668, "structure_is_by_analogy": true}, {"formula": "LiI", "space_group": "Fm-3m", "share_of_atoms": 0.2, "formation_energy_eV_per_atom": -1.365, "structure_is_from": "the Materials Project"}, {"formula": "Eu2I5", "space_group": "P2_1/m", "share_of_atoms": 0.127, "formation_energy_eV_per_atom": -1.647, "structure_is_by_analogy": true}, {"formula": "CsI3", "space_group": "Pnma", "share_of_atoms": 0.036, "formation_energy_eV_per_atom": -0.954, "structure_is_from": "the Materials Project"}], "energy_above_that_mixture_meV_per_atom": 13}, "structure": {"cell": {"a": 11.958}, "sites": [["Cs", "8c", 0.25, 0.25, 0.25], ["Li", "4a", 0, 0, 0], ["Eu", "4b", 0.5, 0.5, 0.5], ["I", "24e", 0.243, 0, 0]], "relaxed_in": "r²SCAN+rVV10", "before_relaxation": {"source": "a guess, made by putting other elements into another crystal's structure, and relaxing or resizing it with learned potentials", "space_group": "Fm-3m", "cell": {"a": 12.241}, "sites": [["Cs", "8c", 0.25, 0.25, 0.25], ["Li", "4a", 0, 0, 0], ["Eu", "4b", 0.5, 0.5, 0.5], ["I", "24e", 0.2451, 0, 0]]}}, "notes_on_the_results": {"notes": ["The states at the Fermi level are averaged over about 0.1 eV. Its bands overlap so little that this average may be what gives it most of them, so they and the Sommerfeld coefficient are only rough.", "Through its 6 I, Li shares corners with 6 Eu. Through its 6 I, Eu shares corners with 6 Li. That count leaves out Cs.", "The formation energy is relative to bcc Cs, bcc Li, distorted bcc Eu (antiferromagnetic in r²SCAN+rVV10) and solid I₂.", "The relaxed crystal is itself among the listed phases, one built by analogy with a form of Cs₂LiNdI₆.", "A distortion to a lower symmetry strains the crystal by up to 1.5%, which is averaged out in the structure that is given.", "It has no gap, as the valence and conduction bands overlap, by at least 0.14 eV. r²SCAN puts europium's filled 4f states too high, which often closes a gap, and then makes its magnetic order unreliable. In that functional the crystal's electrons nearly fill whole bands, so the real one may well be a semiconductor.", "r²SCAN+rVV10 can choose the wrong magnetic order in a metal."], "on_the_method": {"known_error": "On compounds with a large volume per atom in our tests, it missed measured formation enthalpies by 0.06 eV per atom and volumes by 1.7% on average. Its competing phases and elements may have used any of our builds. Put on one zero, their energies agreed within 0.13 meV per atom in nine of ten, but about one magnetic run in fifty ended in another state."}}, "run_times": {"relaxation_and_ground_state": ["The learned potential PET-OMat, first guess at the structure, which DFT may not use (10 atoms): 7 s on 4 vCPUs (AMD EPYC).", "r²SCAN+rVV10 single point, 6 runs (10 atoms, spin-polarised): from 38 s to 90 s (both of those: 3×3×3 k-mesh, light settings) on 4 vCPUs (Intel Xeon), summing to 6.4 min.", "r²SCAN+rVV10 single point, 2 runs (20 atoms, 32 k-points, spin-polarised, light settings): 51 to 54 s each on 16 vCPUs (Intel Xeon).", "r²SCAN+rVV10 relaxation, 2 runs (10 atoms, spin-polarised): 65 s (6×6×6 k-mesh, 2 steps) and 2.5 min (5×5×5 k-mesh, 6 steps) on 16 vCPUs (Intel Xeon).", "r²SCAN+rVV10 single point, 3 runs (10 atoms, spin-polarised, light settings): from 21 s (50 k-points) to 26 s (3×3×3 k-mesh) on 4 vCPUs (Intel Xeon), summing to 70 s.", "r²SCAN+rVV10 single point, 4 runs (spin-polarised): from 20 s (20 atoms, 32 k-points, light settings) to 81 s (20 atoms, 108 k-points) on 16 vCPUs (Intel Xeon), summing to 2.5 min.", "r²SCAN+rVV10 single point with band energies, 2 runs (10 atoms, 6×6×6 k-mesh, spin-polarised): 40 s (bands at 65 k-points) and 56 s (bands at 3 k-points) on 16 vCPUs (Intel Xeon).", "r²SCAN+rVV10 single point with density of states (10 atoms, 50 k-points, 400-point k-mesh for the density of states, spin-polarised): 27 s on 16 vCPUs (Intel Xeon).", "r²SCAN+rVV10+SOC single point with density of states (10 atoms, 50 k-points, 400-point k-mesh for the density of states): 1.7 min on 16 vCPUs (Intel Xeon).", "Together these used 3.6 vCPU-hours."]}}